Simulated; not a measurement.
{"what": "the Cl 2p, Si 2p, Hf 4f and O 1s XPS lines at a defect", "defect": "a dangling bond on Si, backed by three Si", "passivant": "Cl", "place": "0.7 Å into the Si from interface 2, the lower (001) face of Si under HfO₂", "stack": "HfO₂ on Si(001)", "series": ["XPS lines: one dangling bond's passivants (at H124, a dangling bond on Si, backed by three Si) in a stack of HfO₂ on Si(001), by the passivant", "XPS lines: Cl on the dangling bonds in a stack of HfO₂ on Si(001)"], "model": "The clean cell has 237 atoms and is 10.9 × 10.9 Å in the plane. It repeats 17 Å of Si and 14 Å of amorphous HfO₂, with no vacuum. The cell is a periodic stack of 17 Å of Si(001), at its own r²SCAN lattice in the plane, and 14 Å of amorphous HfO₂, of about 10.0 g/cm³. The channel's two faces have 24 Si–O and 4 Si–H bonds, and 2 Si–Si between their own atoms. The film has just enough oxygen to close every shell. The learned potentials NEP89 and PET-MAD melted the film and cooled it over about 160 ps, with restraints that kept the faces' chosen bonds, the layers and a small dipole, and kept it from crystallising. It was chosen from several such quenches for a clean gap and a weak field in the channel, in r²SCAN. r²SCAN made and undid 24 defects in it, to let it settle, and relaxed its atoms and its period. A real interface has many local structures, and this is only one model.", "method": "XPS binding energies by ΔSCF in VASP 6.6.1, with plane waves to 420 eV and PAW potentials, in the screened hybrid HSE06, the meta-GGA r²SCAN and the GGA PBEsol, each self-consistent. A binding energy is the total energy with one core electron taken from one atom, less the ground state's, with the atoms held. The valence electrons relax about the hole. The hole is spherical and has no spin, and the other core electrons are frozen, so there are no multiplets, spin–orbit splittings, satellites or widths. The structures were relaxed beforehand in our DFT code's HSE06. The runs have the one k-point (¼, ¼, ¼). The electron leaves the cell, and the hole's periodic images are removed by this study's own solution of Komsa and Pasquarello's model, with the layers' calculated optical permittivities. That leaves a lone hole at its nearest interface, with the thick layer on each side going on for ever, and with any layer of under 8.5 Å between them as it is. No layer has free carriers. The defect has the lowest form that a search found near its site, from starts that were built by rule or proposed by learned potentials. It's named as it was built, and its bonds show what it became. Only a few of the added and near atoms have a hole. Most near ones were picked for a bond to an added atom or for the largest change of their potential in our DFT code, so they aren't typical. Each charge has the spin that a search for lower electronic states found in our DFT code, and keeps it with the hole. Of the charges that stayed at the defect, those given are up to three that HSE06 has lowest as the Fermi level crosses the gap of Si, with the one at its top, and the neutral one of a bare O vacancy. None under −4 was tried, and those over +4 only for some impurities and added protons. The defect's own images are removed by that model too, with static permittivities, and its cell is lined up with the clean stack at the far atoms. The PAW files are Cl_GW, H, Hf_sv_GW, O and Si_GW. VASP's warning from BRMIX comes once, as a charged cell's run starts from neutral atoms' densities, and is harmless there. Where mixing didn't settle, a run went on by direct minimisation, and any error from FEXCP is that first try's.", "known_errors": "Against measurements, this study's HSE06 values (r²SCAN's at metals) were off on average by 0.32 eV (28.4%) in 55 shifts of atoms at interfaces or defects (with the right sign in 50 of the 51 of 0.3 eV or more), 0.33 eV (12.1%) in 16 shifts between layers (with the right sign in 16 of the 16 of 0.3 eV or more) and 0.42 eV (42% of a typical shift of 1 eV) in 38 lines counted from another element's or from a metal's Fermi level. Our marks are 25% with nine right signs in ten for each of the first two groups, and 0.5 eV for the third. By those, the first misses. Without GeO₂'s values, whose miss led us to change Ge's PAW file, the first group was 0.29 eV (26.6%) off, and the first misses. 49 more measured values have no calculated one. A measured peak's assignment to a bonding is itself often inferred, and some were measured on another shell, as Ga's and Ge's 3d. Of the shifts in the first two groups, Si's 36 were 0.20 eV (10.8%) off; O's 12 were 0.50 eV (32.1%) off. As a test of the frozen core, HSE06's shifts between gas molecules were set against all-electron ΔSCF in PySCF: Cl 2p was, on average over 2 shifts, 0.04 eV (4%) too large; Si 2p was, on average over 5 shifts, 0.26 eV (12%) too large; Hf 4f was, on average over 3 shifts, 0.29 eV (21%) too large; O 1s was, on average over 15 shifts, 0.02 eV (1%) off. In r²SCAN, a cell of twice the area moved six shifts in three clean stacks by up to 0.04 eV (4% of a shift of 1 eV), and a 4 × 4 mesh of k-points by up to 0.01. A shift between two layers includes this model's interface dipole. Its error can only be judged from the band offsets, which have the functional's own error too. In our DFT code's HSE06 its barrier for holes from Si into amorphous HfO₂, as a mean over its interfaces, is 0.20 eV (8%) under the median of 6 laboratories' measurements, which span 0.6 eV. Over this study's defects the size checks average 0.02, 0.03 and 0.07 eV at charges 0, ±1 and ±2 (about 9, 3 and 6% of the initial-state changes), though far-reaching forms have none. At ±3 and ±4, where few have one, the correction for the defect's images averages 0.4 eV (25%). No higher charge has one, so those are the least sure. ", "notes": ["A hole and its periodic images can pull an empty level under the filled ones, and the lowest state then has electrons in that level, which sudden photoemission need not put there. Where that happened or was likely, or the run didn't settle, the value is instead that of the state which direct minimisation reaches from the ground state's orbitals, with no empty bands, of which VASP warns. That is so in r²SCAN and PBEsol for Hf215 in the clean stack, Hf235 in the clean stack and Hf169 in the clean stack, and in PBEsol for Hf169 in charge 0."], "conventions": "A shift is positive where the binding energy is higher, and counts from a layer's mean line in the clean stack: Si 2p from that of the Si and Hf 4f and O 1s from that of the amorphous HfO₂. A mean line is that of the layer's regular inner atoms, with their mean initial state and the mean screening of up to three of them. A shift's initial-state part is that of the core's Kohn–Sham level in the ground state, and its final-state part is the rest, which comes from how the hole is screened. Each binding energy is calculated as a difference from the same line in a gas, and put on an absolute scale by the measured Cl 2p₃/₂ at 207.22 eV in HCl (as given in Jolly, Lawrence Berkeley Laboratory report LBL-2565, 1974, on an old scale that is probably about 0.2 eV low), Si 2p at 107.3 eV in SiH₄ (as given in Ozaki, arXiv:1607.05544, 2016) and O 1s at 539.9 eV in H₂O (as given in Huang, J. Chem. Theory Comput., 20, 7990, 2024). A shift uses no measured value. The valence edge of Si is its bulk's, at the layer's middle in the clean stack, in each functional's own bands, and a crystal's includes spin–orbit coupling. Its distance from this cell's last filled level is our DFT code's, with r²SCAN's for PBEsol. A measurement from the Fermi level is higher by that level's height over the edge. An IAO charge is an atom's charge in our DFT code's intrinsic atomic orbitals, in HSE06, without the hole. Atoms keep their numbers in the clean stack. A depth counts from the plane that divides two layers, which an interface's own atoms can lie on either side of. Interface 1 is the upper (001) face of Si under HfO₂. Interface 2 is the lower (001) face of Si under HfO₂. Added atoms follow the last. A change is an atom's binding energy with the defect, less its own in the clean stack. Places in Å count from the defect's centre, with z across the layers.", "mean_lines_of_the_clean_stack": [{"line": "Si 2p", "layer": "Si", "inner_atoms": 72, "of_which_a_hole_counts_in_the_mean": 1, "shift_eV": "the zero", "Si 2p binding energy from the valence edge of Si, eV": {"HSE06": 99.17, "r²SCAN": 99.31, "PBEsol": 99.63}, "standard_deviation_of_their_initial_state_shifts_in_PBEsol_eV": 0.08, "slope_of_the_layer's_initial_state_shifts_along_z_in_PBEsol_eV_per_nm": 0.1, "part of the line that is screening by the other layers, in the continuum model, eV": 0.02}, {"line": "Hf 4f", "layer": "amorphous HfO₂", "inner_atoms": 27, "of_which_a_hole_counts_in_the_mean": 3, "shift_eV": "the zero", "Hf 4f binding energy from the valence edge of Si, less that of gaseous HfF₄ from the vacuum, eV": {"HSE06": -9.03, "r²SCAN": -8.69, "PBEsol": -8.5}, "standard_deviation_of_their_initial_state_shifts_in_PBEsol_eV": 0.25, "slope_of_the_layer's_initial_state_shifts_along_z_in_PBEsol_eV_per_nm": 0.28, "part of the line that is screening by the other layers, in the continuum model, eV": -0.06}, {"line": "O 1s", "layer": "amorphous HfO₂", "inner_atoms": 57, "of_which_a_hole_counts_in_the_mean": 3, "shift_eV": "the zero", "O 1s binding energy from the valence edge of Si, eV": {"HSE06": 529.99, "r²SCAN": 530.26, "PBEsol": 530.58}, "standard_deviation_of_their_initial_state_shifts_in_PBEsol_eV": 0.27, "slope_of_the_layer's_initial_state_shifts_along_z_in_PBEsol_eV_per_nm": 0.28, "part of the line that is screening by the other layers, in the continuum model, eV": -0.06}], "the_same_atoms_in_the_clean_stack": [{"atom": "Si6", "place": "0.7 Å into the Si from interface 2", "bonds_angstrom": {"H124": 1.531, "Si13": 2.331, "Si14": 2.356, "Si7": 2.409}, "iao_charge": 0.05, "Si 2p shift, eV": {"HSE06": 0.26, "r²SCAN": 0.27, "PBEsol": 0.2}, "parts_of_PBEsol's_shift_eV": {"initial_state": 0.09, "final_state": 0.11}}, {"atom": "Hf169", "place": "2.4 Å into the amorphous HfO₂ from interface 2", "bonds_angstrom": {"O131": 1.947, "O225": 2.001, "O158": 2.064, "O152": 2.068, "O123": 2.172}, "iao_charge": 1.55, "Hf 4f shift, eV": {"HSE06": 0.24, "r²SCAN": 0.16, "PBEsol": 0.11}, "parts_of_PBEsol's_shift_eV": {"initial_state": 0.31, "final_state": -0.2}}, {"atom": "O123", "place": "1.0 Å into the amorphous HfO₂ from interface 2", "bonds_angstrom": {"Si5": 1.66, "Hf169": 2.172, "Hf211": 2.484}, "bond_angles_degrees": [91, 127, 131], "iao_charge": -0.88, "O 1s shift, eV": {"HSE06": 0.78, "r²SCAN": 0.79, "PBEsol": 0.67}, "parts_of_PBEsol's_shift_eV": {"initial_state": 0.77, "final_state": -0.1}}], "with_the_defect": [{"charge": "0", "net_spin_moment_mu_B": 0, "Fermi levels at which our DFT code's HSE06 has it lowest of the charges that stayed at the defect, in eV over the valence edge of Si where that layer comes nearest, in a gap of 1.13 eV": [0.0, 1.13], "place": "at interface 2", "new_bonds_angstrom": {"Si6–Cl238": 2.14, "Hf169–Cl238": 2.73}, "broken_bonds_angstrom": {"O123–Hf211": 2.97}, "atoms_with_a_hole": [{"atom": "Cl238", "which": "added", "place": "1.0 Å into the amorphous HfO₂ from interface 2", "bonds_angstrom": {"Si6": 2.139, "Hf169": 2.732}, "bond_angles_degrees": [113], "iao_charge": -0.2, "Cl 2p₃/₂ binding energy from the valence edge of Si, eV": {"HSE06": 199.09, "r²SCAN": 199.36, "PBEsol": 199.46}}, {"atom": "Si6", "which": "bonded to the added Cl", "place": "1.0 Å into the Si from interface 2", "bonds_angstrom": {"Cl238": 2.139, "Si13": 2.31, "Si14": 2.311, "Si7": 2.413}, "iao_charge": 0.23, "Si 2p shift, eV": {"HSE06": 0.72, "r²SCAN": 0.7, "PBEsol": 0.62}, "parts_of_PBEsol's_shift_eV": {"initial_state": 0.48, "final_state": 0.14}, "change_eV": {"HSE06": 0.45, "r²SCAN": 0.44, "PBEsol": 0.41}, "parts_of_PBEsol's_change_eV": {"initial_state": 0.4, "final_state": 0.01}}, {"atom": "Hf169", "which": "bonded to the added Cl", "place": "2.5 Å into the amorphous HfO₂ from interface 2", "bonds_angstrom": {"O131": 1.986, "O225": 2.029, "O152": 2.069, "O123": 2.072, "O158": 2.082, "Cl238": 2.732}, "iao_charge": 1.5, "Hf 4f shift, eV": {"HSE06": 0.0, "r²SCAN": -0.05, "PBEsol": -0.07}, "parts_of_PBEsol's_shift_eV": {"initial_state": 0.08, "final_state": -0.15}, "change_eV": {"HSE06": -0.24, "r²SCAN": -0.22, "PBEsol": -0.18}, "parts_of_PBEsol's_change_eV": {"initial_state": -0.23, "final_state": 0.05}}, {"atom": "O123", "which": "3.6 Å from the defect's centre", "place": "0.9 Å into the amorphous HfO₂ from interface 2", "bonds_angstrom": {"Si5": 1.634, "Hf169": 2.072}, "bond_angles_degrees": [137], "iao_charge": -0.87, "O 1s shift, eV": {"HSE06": 0.35, "r²SCAN": 0.4, "PBEsol": 0.29}, "parts_of_PBEsol's_shift_eV": {"initial_state": 0.37, "final_state": -0.08}, "change_eV": {"HSE06": -0.43, "r²SCAN": -0.39, "PBEsol": -0.37}, "parts_of_PBEsol's_change_eV": {"initial_state": -0.4, "final_state": 0.03}}], "near_atoms_angstrom": {"Cl238": [0.29, -0.32, -0.98], "Si6": [-0.29, 0.32, 0.98], "Si13": [-1.21, -1.55, 1.98], "Si14": [1.57, 1.21, 2.02], "Si7": [-1.93, 2.07, 0.7], "O125": [-1.96, 2.36, -0.88], "Hf169": [-1.81, -1.24, -2.47], "O123": [-2.76, -2.17, -0.89], "O121": [2.32, 2.67, -0.79], "O137": [0.35, 1.97, -3.07], "O152": [-0.5, -2.83, -2.64], "O225": [-0.43, -0.71, -3.86], "O158": [-2.76, 0.54, -2.97], "Si21": [-2.59, -0.21, 3.31], "Si24": [0.25, 2.64, 3.3], "O119": [2.8, -3.07, -1.18], "Si10": [-3.81, 1.2, 1.88], "Si15": [-1.1, 3.92, 1.85], "Si29": [-1.16, 1.2, 4.56]}, "PBEsol's initial-state changes of the near atoms' lines, with no hole, eV": {"Si6 2p": 0.4, "Si13 2p": -0.19, "Si14 2p": -0.15, "Si7 2p": 0.03, "O125 1s": 0.05, "Hf169 4f": -0.23, "O123 1s": -0.4, "O121 1s": 0.0, "O137 1s": -0.02, "O152 1s": -0.08, "O225 1s": -0.12, "O158 1s": -0.02, "Si21 2p": -0.03, "Si24 2p": -0.02, "O119 1s": 0.05, "Si10 2p": 0.05, "Si15 2p": 0.01, "Si29 2p": -0.01}}], "agreement_of_the_functionals_on_the_changes": {"margin": 0.1, "all methods": {"on_each_atom's_sign": {"agree": 3, "disagree": 0}, "on_each_pair's_order": {"agree": 3, "disagree": 0}}, "r²SCAN against HSE06": {"on_each_atom's_sign": {"agree": 3, "disagree": 0}, "on_each_pair's_order": {"agree": 3, "disagree": 0}, "mean_difference": 0.0167, "mean_absolute_difference_as_percent_of_the_mean_size": 6.2, "mean_absolute_difference_in_changes_between_atoms_as_percent_of_their_mean_size": 5.7}, "PBEsol against HSE06": {"on_each_atom's_sign": {"agree": 3, "disagree": 0}, "on_each_pair's_order": {"agree": 3, "disagree": 0}, "mean_difference": 0.0267, "mean_absolute_difference_as_percent_of_the_mean_size": 14.3, "mean_absolute_difference_in_changes_between_atoms_as_percent_of_their_mean_size": 11.4}}, "median minutes for one hole on 32 CPUs, with each functional starting from the last one's orbitals": {"PBEsol": 5.9, "r²SCAN": 7.0, "HSE06": 35.4}, "run_times": ["single points of the ground state in VASP, in PBEsol, then r²SCAN, then HSE06, 2 runs (237 atoms): 2,748 to 3,259 s each on 32 vCPUs (AMD EPYC, Intel Xeon).", "single points with a core hole in VASP, in PBEsol, then r²SCAN, then HSE06, 14 runs (237 atoms): 2,179 to 6,707 s each on 32 vCPUs (AMD EPYC, Intel Xeon).", "single points with a core hole and no empty bands in VASP, from PBEsol's ground state, in PBEsol, then r²SCAN, 3 runs (237 atoms): 1,049 to 1,112 s each on 32 vCPUs (AMD EPYC).", "single points with a core hole and no empty bands in VASP, from PBEsol's ground state, in PBEsol (237 atoms): 732 s on 32 vCPUs (AMD EPYC)."]}